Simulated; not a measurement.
{"formula": "CrFeSb", "space_group": "F-43m", "property": "orbital make-up of the electronic states", "method": {"name": "r²SCAN, with Löwdin's projections of the states", "program": "our DFT code", "known_error": "In our tests on 61 crystals, our DFT code and VASP agreed within 0.05 eV on a centre and 1 point on a share nine times in ten, but another choice of orbitals often changes a share by 10 to 60% of itself, and typically moves a centre by 0.1 eV, or by 0.3 for an early metal's d and 0.7 for a metal's p."}, "notes": ["Our DFT code projects the states on free atoms' orbitals, made orthogonal by Löwdin's method, and our own script averages over energy, so counts and shares are approximate.", "A shell's centre is the mean energy of the middle 80% of its filled states, over all its element's atoms, and its marks are the means around their 10% and 90% points. Its count includes its share of the bonds, so a formally empty shell has one too.", "Energies are from the Fermi level, and states are counted down to −12 eV, or −17 for Cr 3d, Sb 5s and Sb 5p. A shell may have gaps between its marks, so its centre is a mean and needn't be a level. Weight in a distant band can pull a mark far out, and the centre too.", "Densities of states are of both spins, and are converged to about 5%, except beside narrow peaks and in dips. Those at the Fermi level are averaged over about 0.1 eV, so beside a steep edge they take in its tail.", "The rest of the states lies in shells that aren't named, such as most elements' outer s, or in no orbital, as between the atoms. Most metals' empty p shells aren't projected on, so their neighbours' counts and shares take in part of that weight.", "These states are calculated without spin–orbit coupling, which would split Sb 5p.", "The remaining notes are on the crystal's structure and ground state.", "r²SCAN puts the magnetic metals Cr, Fe and Co too low in energy beside many of their compounds, so one that has been made can seem unstable, most of all where that element is among its competing phases.", "r²SCAN can give a metal moments that are too large, or that the real one lacks, and can choose the wrong order.", "r²SCAN's large moments on Cr made several metals' volumes over 5% too large in our tests."], "values": {"filled_shells": {"Cr 3d": {"electrons_per_atom": 5.0, "centre_eV": -2.23, "lower_mark_eV": -4.2, "upper_mark_eV": -0.8}, "Fe 3d": {"electrons_per_atom": 6.8, "centre_eV": -3.08, "lower_mark_eV": -4.5, "upper_mark_eV": -0.9}, "Sb 5s": {"electrons_per_atom": 1.6, "centre_eV": -10.26, "lower_mark_eV": -11.2, "upper_mark_eV": -5.8}, "Sb 5p": {"electrons_per_atom": 3.9, "centre_eV": -3.81, "lower_mark_eV": -5.8, "upper_mark_eV": -1.3}}, "states_at_the_fermi_level_per_eV_per_atom": 0.63, "mean_states_per_eV_per_atom_in_ranges_from_the_fermi_level": {"−1.5 to 0 eV": 0.68, "−0.3 to 0 eV": 0.54, "0 to 0.3 eV": 0.82, "0 to 1.5 eV": 0.76}, "shares_at_the_fermi_level_percent": {"Fe 3d": 53, "Cr 3d": 28, "Sb 5p": 9, "Sb 5s": 1, "the rest": 9}, "states_at_the_fermi_level_per_eV_per_atom_of_its_element": {"Cr 3d": 0.52, "Fe 3d": 1.0, "Sb 5s": 0.015, "Sb 5p": 0.17}}, "structure": {"cell": {"a": 6.032}, "sites": [["Cr", "4a", 0, 0, 0], ["Fe", "4c", 0.25, 0.25, 0.25], ["Sb", "4b", 0.5, 0.5, 0.5]], "relaxed_in": "r²SCAN", "starting_structure": "a calculated one from the Open Quantum Materials Database"}, "ground_state": {"method": "r²SCAN", "program": "our DFT code", "energy_above_hull_meV_per_atom": 182, "magnetic_order": "ferrimagnetic"}, "notes_on_the_results": {"notes": ["Within 1.5 eV of the Fermi level the density of states, per eV and atom and averaged over about 0.1 eV, is highest (0.98) at +1.45 eV. Within 1.5 eV of the Fermi level it is lowest (0.54) at −0.15 eV."]}, "run_times": {"this_property": ["Our DFT code, r²SCAN single point with density of states (3 atoms, 10×10×10 k-mesh, 19×19×19 k-mesh for the density of states, spin-polarised): 36 s on 4 vCPUs (AMD EPYC)."]}}